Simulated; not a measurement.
{"formula": "Sr3Au4In", "space_group": "Immm", "property": "relaxed structure and formation energy", "method": {"name": "r²SCAN", "program": "dft", "known_error": "On alloys and other crystals with few anions or none in our tests, it missed measured formation enthalpies by 0.05 eV per atom and volumes by 1.5% on average. Its competing phases and elements may have used any of our builds. Put on one zero, their energies agreed within 0.13 meV per atom in nine of ten, but about one magnetic run in fifty ended in another state."}, "notes": ["A learned potential took the relaxation's first steps, and DFT finished it. No distortion of lower symmetry was looked for, except any that an order of spins or orbitals brings, so the crystal may be unstable against one.", "The values with spin–orbit coupling rest on a further run, with no atom moved. All the others leave it out.", "The hull is built from a list of measured and predicted phases of these elements, in the same method. Most of those were relaxed by a learned potential and then loosely by DFT, which in a few left the potential's cell as it was.", "In our tests the cohesive energies of 22 transition metals missed by 0.4 eV per atom on average, and a compound carries its elements' errors in proportion.", "The states at the Fermi level are averaged over about 0.1 eV.", "A label such as Sr1 counts that element's sites, in the structure's order.", "The formation energy is relative to fcc Sr (ferromagnetic in r²SCAN, unlike the real metal; the moments lower that metal by about 8 meV per Sr atom), fcc Au and tetragonal In.", "Our list of phases has no other structure of this formula, so none was compared."], "values": {"formation_energy_eV_per_atom": -0.688, "energy_above_hull_meV_per_atom": 95, "cohesive_energy_eV_per_atom": 3.37, "band_gap_eV": 0.0, "states_at_fermi_level_per_eV_per_atom": 0.47, "unenhanced_sommerfeld_coefficient_mJ_per_K2_per_mol_of_atoms": 1.1, "density_g_per_cm3": 8.19, "volume_Å3_per_atom": 29.53, "magnetic_order": "none", "formation_energy_with_spin_orbit_eV_per_atom": -0.68, "band_gap_with_spin_orbit_eV": 0.0, "states_at_fermi_level_with_spin_orbit_per_eV_per_atom": 0.47, "dimensions_of_bonding": 3, "is_polar": false, "nearest_neighbours_Å": {"Au–Au": 2.76, "Au–In": 2.8, "Sr–Au": 3.2}, "neighbours": {"Sr1": "8 Au at 3.20 Å", "Sr2": "6 Au (4 at 3.21 and 2 at 3.24 Å) and 2 In at 3.66 Å", "Au": "1 Au at 2.76 Å, 1 In at 2.80 Å (Au–Au–In 138°) and 5 Sr (2 at 3.20, 2 at 3.21 and 1 at 3.24 Å)", "In": "4 Au at 2.80 Å and 4 Sr at 3.66 Å"}, "lowest_mixture_of_other_formulas": [{"formula": "Sr3Au4", "space_group": "Immm", "share_of_atoms": 0.438, "formation_energy_eV_per_atom": -0.812, "structure_is_by_analogy": true}, {"formula": "SrAuIn", "space_group": "Pnma", "share_of_atoms": 0.375, "formation_energy_eV_per_atom": -0.745, "structure_is_from": "the Materials Project"}, {"formula": "SrAu2", "space_group": "Imma", "share_of_atoms": 0.188, "formation_energy_eV_per_atom": -0.793, "structure_is_from": "the Materials Project"}], "energy_above_that_mixture_meV_per_atom": 95}, "structure": {"cell": {"a": 4.41, "b": 6.934, "c": 15.45}, "sites": [["Sr", "2a", 0, 0, 0], ["Sr", "4j", 0.5, 0, 0.3109], ["Au", "8l", 0, 0.3013, 0.3789], ["In", "2c", 0.5, 0.5, 0]], "relaxed_in": "r²SCAN", "before_relaxation": {"source": "a calculated one from the Alexandria database", "space_group": "Immm", "cell": {"a": 4.426, "b": 6.992, "c": 15.657}, "sites": [["Sr", "2a", 0, 0, 0], ["Sr", "4j", 0.5, 0, 0.3097], ["Au", "8l", 0, 0.3003, 0.3782], ["In", "2c", 0.5, 0.5, 0]]}}, "notes_on_the_results": {"notes": ["No lower state came from starting with parallel spins."]}, "run_times": {"relaxation_and_ground_state": ["The learned potential PET-MAD, first guess at the structure, which DFT may not use (8 atoms): 10 s on 4 vCPUs (Intel Xeon).", "r²SCAN single point, 5 runs (8 atoms): from 9 s (48 k-points, spin-polarised) to 19 s (432 k-points) on 4 vCPUs (AMD EPYC), summing to 61 s.", "r²SCAN relaxation (8 atoms, 200 k-points, 4 steps): 10 s on 16 vCPUs (Intel Xeon).", "r²SCAN single point with band energies (8 atoms, 192 k-points, bands at 171 k-points): 13 s on 16 vCPUs (Intel Xeon).", "r²SCAN single point with density of states (8 atoms, 135 k-points, 1,080-point k-mesh for the density of states): 16 s on 16 vCPUs (Intel Xeon).", "r²SCAN+SOC single point with density of states (8 atoms, 135 k-points, 1,080-point k-mesh for the density of states): 41 s on 16 vCPUs (AMD EPYC).", "Together these used 26 vCPU-minutes."]}}